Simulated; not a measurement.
{"material": "amorphous SiO₂/largely crystalline HfO₂ with an oxide layer of Ra", "family": "dipole layers between amorphous silica and largely crystalline hafnia", "design": {"dopant": "Ra", "codopant": null, "share": 50}, "added_cations_1e14_per_cm2": {"Ra": 7.26}, "method": "Learned potentials made this structure. NEP89 quenched the two films, and PET-MAD relaxed them, and then, with every mass set to 25 u, melted the middle of the stack at 5000 K, held it at 3200 K for 4.5 ps, cooled it to 1400 K in 9 ps and then to 100 K, and relaxed it. r²SCAN at 500 eV (PAW, Γ point, dipole correction) then relaxed it for up to 12 steps, towards 0.12 eV/Å. Atoms tagged 0 stayed where the potentials put them, and those tagged 2 moved as one body. The undoped stacks' and crystalline oxides' values were calculated beforehand in the DFT code, with the same PAW files. A threshold shift is the vacuum step of a blank, which is the same stack with a layer of HfO₂, less this stack's.", "check_against_measurements": "This method missed its check: for six elements, differences between mean shifts were 0.32 V off, where 0.25 was allowed and predicting no change gives 0.44. That supports a large change's direction, and not its size. The other quantities are unchecked. No measured shift was compared for Ra.", "limits": "There is no silicon channel, gate metal or fixed charge, and the layer was put at the interface by hand. The potentials have no explicit long-range electrostatics. PET-MAD's energies favour large dipoles more than r²SCAN's do, so it probably exaggerates differences between layers. The slab's free faces can set its gap. The melt's height is fixed by an assumed volume for each oxide, which the added thickness mostly repeats.", "note": "This is one small glass. Its step scatters from glass to glass by 0.6 to 1.2 V, depending on the layer, so only the mean of many is a prediction. A state's shares are as the DFT code divides it among the atoms, and another division would give other shares.", "zero_of_the_shifts": "The blank only adds HfO₂ to HfO₂, which should shift nothing, yet its vacuum step lies 0.26 ± 0.05 V from that of the stack with no layer, for an unknown cause. So the zero of these shifts is unsure by about that much, and those from the blank were mostly more negative than the measured ones.", "threshold_shift_of_all_cells_V": {"mean": -1.057, "standard_error": 0.083, "cells": 127, "mean_from_the_stack_with_no_layer": -0.793}, "r2SCAN": {"vacuum_step_hafnia_less_silica_eV": -2.32, "slab_gap_eV": 3.415, "highest_filled_state_shares": {"Si": 0.04, "O": 0.94, "Hf": 0.0, "Ra": 0.02}, "lowest_empty_state_shares": {"Si": 0.01, "O": 0.51, "Hf": 0.09, "Ra": 0.39}, "threshold_shift_V": 0.715, "largest_force_left_eV_per_angstrom": 0.598, "dopants": {"Ra": {"effective_coordination_number": 5.31, "oxygen_bond_angstrom": 2.757, "share_of_its_oxygens_on_Si": 0.67, "share_of_its_oxygens_on_Hf": 0.33}}, "Si_O_Si_bridges": 44, "oxygens_on_one_Si": 9, "O_O_bonds": 0}, "structure_from_the_learned_potentials": {"cell_angstrom": [10.5, 10.5, 30.0], "elements": "Si Si O O Si O O Si O Si Si Si O O O O Si Si O O O O Si O O O O O Si O Si O O O O O Si O Si O Si O O O O O O O O O Si O Si Si Si Si O Si O O O O O Si Si O O O O O O Si O Hf O Hf O O O O O O O O O Hf O Hf Hf O O O O O O Hf Hf O Hf Hf O O O O O O Hf Hf O Hf Hf Hf O O Hf O Hf O O Hf O Hf O O Hf Hf O Hf O O O O O O Hf O O O O Hf O Hf O O O O Ra Ra Ra Ra O O Ra O O Ra Ra O Ra O", "tags": "0110000100011010001011010101101001010110101110000001011100011110110101012221211111212112122112121111211222211121222122222222121122211122112211111111111111111111", "positions_angstrom": [[4.136, 7.156, 6.347], [6.741, 9.179, 14.14], [7.422, 1.726, 10.68], [8.192, 3.64, 8.665], [0.783, 10.255, 5.999], [3.46, 0.611, 9.031], [5.888, 6.121, 8.566], [2.556, 4.642, 13.684], [10.328, 5.417, 7.944], [1.398, 2.364, 6.492], [1.23, 7.497, 5.918], [6.092, 7.178, 11.708], [8.058, 9.731, 10.474], [1.045, 3.868, 6.068], [3.753, 2.535, 10.629], [9.166, 0.664, 8.864], [3.33, 0.616, 7.424], [4.938, 7.411, 8.962], [1.466, 3.909, 14.672], [4.761, 0.127, 6.884], [9.72, 0.475, 11.818], [6.082, 5.699, 12.399], [5.347, 4.935, 7.543], [1.373, 1.312, 10.312], [4.253, 4.158, 8.453], [5.949, 8.322, 12.9], [7.31, 9.97, 7.1], [1.257, 6.404, 10.003], [8.693, 8.263, 10.57], [4.71, 5.647, 6.228], [7.733, 3.307, 10.212], [0.608, 2.029, 7.873], [0.932, 1.259, 5.363], [9.621, 2.457, 10.31], [3.703, 7.352, 7.906], [1.301, 3.835, 9.761], [5.804, 9.42, 7.168], [3.532, 5.07, 10.642], [7.467, 4.772, 12.815], [8.168, 1.87, 6.718], [0.526, 2.426, 9.491], [9.794, 10.191, 6.595], [5.906, 10.48, 14.607], [8.162, 9.808, 13.537], [3.856, 3.708, 13.657], [0.265, 6.257, 5.475], [1.03, 7.616, 7.547], [5.348, 8.243, 6.1], [2.071, 10.156, 7.017], [5.714, 8.797, 8.672], [7.937, 3.423, 7.092], [8.286, 5.798, 13.725], [8.584, 0.428, 7.342], [2.955, 1.094, 10.461], [4.46, 3.872, 10.017], [1.894, 5.024, 10.667], [6.418, 3.913, 6.915], [10.377, 4.962, 6.382], [2.784, 7.264, 5.49], [4.84, 7.423, 10.63], [9.73, 8.32, 11.864], [6.04, 3.73, 10.294], [0.297, 9.513, 13.89], [0.256, 6.779, 8.712], [8.791, 0.793, 10.459], [7.473, 7.259, 10.893], [2.973, 2.084, 6.794], [9.536, 7.648, 9.325], [0.846, 8.879, 5.148], [1.62, 4.954, 12.272], [8.918, 4.305, 6.137], [9.63, 9.692, 12.802], [3.399, 0.375, 24.788], [10.019, 7.373, 23.325], [5.885, 2.123, 23.025], [8.134, 5.629, 20.72], [5.883, 5.622, 23.032], [5.068, 7.278, 17.442], [9.995, 2.166, 19.279], [7.123, 1.866, 18.859], [4.069, 5.011, 18.951], [1.536, 5.995, 19.742], [0.634, 9.121, 23.032], [1.104, 4.052, 17.589], [0.632, 5.624, 23.038], [0.117, 7.373, 19.27], [5.916, 3.776, 17.056], [2.106, 2.124, 24.417], [5.852, 0.42, 19.578], [8.648, 3.872, 24.793], [8.609, 2.128, 22.829], [9.457, 5.593, 19.152], [9.751, 0.333, 21.15], [3.362, 2.13, 22.833], [7.217, 0.423, 21.03], [10.019, 3.873, 23.322], [3.36, 2.18, 20.768], [1.546, 8.788, 19.687], [0.375, 4.079, 19.398], [8.462, 2.143, 20.682], [5.884, 9.122, 23.029], [9.536, 9.187, 19.106], [9.676, 3.913, 21.192], [3.36, 9.121, 22.836], [3.397, 3.872, 24.791], [8.606, 5.622, 22.836], [2.105, 5.622, 24.421], [3.177, 9.294, 20.691], [4.4, 9.411, 19.166], [8.281, 9.13, 20.759], [2.105, 9.121, 24.42], [0.414, 0.236, 19.36], [8.648, 0.376, 24.783], [8.646, 7.373, 24.795], [7.354, 9.121, 24.417], [9.674, 7.409, 21.13], [10.022, 0.373, 23.316], [6.207, 3.872, 24.842], [3.356, 5.622, 22.835], [7.356, 2.124, 24.413], [3.396, 7.372, 24.79], [4.772, 0.374, 23.318], [6.209, 0.375, 24.842], [0.956, 3.871, 24.848], [3.221, 5.406, 20.683], [7.354, 5.622, 24.42], [4.506, 2.038, 19.104], [5.792, 3.858, 19.027], [0.959, 0.374, 24.843], [0.956, 7.375, 24.852], [6.206, 7.373, 24.845], [4.528, 0.408, 21.223], [7.114, 7.46, 20.925], [0.732, 0.451, 17.452], [4.768, 3.872, 23.317], [8.608, 9.119, 22.834], [4.555, 3.86, 21.194], [4.147, 7.338, 20.83], [0.634, 2.125, 23.029], [4.769, 7.371, 23.319], [2.101, 0.642, 20.396], [5.69, 7.586, 19.222], [7.212, 3.768, 20.621], [2.0, 3.626, 20.557], [8.191, 4.296, 11.434], [3.35, 0.152, 11.679], [2.751, 6.397, 17.029], [5.379, 1.751, 12.662], [2.426, 2.199, 16.421], [2.364, 8.35, 12.41], [7.18, 8.204, 15.324], [6.922, 9.247, 19.041], [10.241, 5.627, 15.172], [0.297, 7.366, 17.273], [6.663, 5.737, 19.182], [5.896, 5.94, 15.336], [9.532, 9.308, 16.264], [2.801, 6.185, 14.258], [7.218, 1.939, 16.081], [7.03, 3.532, 13.792]]}, "structure_after_r2SCAN": {"cell_angstrom": [10.5, 10.5, 30.0], "elements": "Si Si O O Si O O Si O Si Si Si O O O O Si Si O O O O Si O O O O O Si O Si O O O O O Si O Si O Si O O O O O O O O O Si O Si Si Si Si O Si O O O O O Si Si O O O O O O Si O Hf O Hf O O O O O O O O O Hf O Hf Hf O O O O O O Hf Hf O Hf Hf O O O O O O Hf Hf O Hf Hf Hf O O Hf O Hf O O Hf O Hf O O Hf Hf O Hf O O O O O O Hf O O O O Hf O Hf O O O O Ra Ra Ra Ra O O Ra O O Ra Ra O Ra O", "tags": "0110000100011010001011010101101001010110101110000001011100011110110101012221211111212112122112121111211222211121222122222222121122211122112211111111111111111111", "positions_angstrom": [[4.136, 7.156, 6.347], [6.669, 9.145, 14.07], [7.366, 1.756, 10.636], [8.192, 3.64, 8.665], [0.783, 10.255, 5.999], [3.46, 0.611, 9.031], [5.888, 6.121, 8.566], [2.276, 4.756, 13.704], [10.328, 5.417, 7.944], [1.398, 2.364, 6.492], [1.23, 7.497, 5.918], [6.062, 7.239, 11.67], [8.031, 9.763, 10.42], [1.045, 3.868, 6.068], [3.725, 2.545, 10.616], [9.166, 0.664, 8.864], [3.33, 0.616, 7.424], [4.938, 7.411, 8.962], [1.125, 4.388, 14.795], [4.761, 0.127, 6.884], [9.582, 0.55, 11.862], [6.09, 5.763, 12.369], [5.347, 4.935, 7.543], [1.362, 1.295, 10.312], [4.253, 4.158, 8.453], [5.826, 8.38, 12.832], [7.31, 9.97, 7.1], [1.246, 6.414, 9.991], [8.68, 8.301, 10.493], [4.71, 5.647, 6.228], [7.677, 3.337, 10.204], [0.608, 2.029, 7.873], [0.932, 1.259, 5.363], [9.608, 2.453, 10.302], [3.703, 7.352, 7.906], [1.281, 3.829, 9.736], [5.804, 9.42, 7.168], [3.48, 5.064, 10.651], [7.552, 4.96, 12.774], [8.168, 1.87, 6.718], [0.508, 2.409, 9.496], [9.794, 10.191, 6.595], [6.033, 10.568, 14.53], [8.165, 9.556, 13.468], [3.404, 3.618, 13.83], [0.265, 6.257, 5.475], [1.03, 7.616, 7.547], [5.348, 8.243, 6.1], [2.071, 10.156, 7.017], [5.714, 8.797, 8.672], [7.937, 3.423, 7.092], [8.457, 6.042, 13.47], [8.584, 0.428, 7.342], [2.95, 1.09, 10.469], [4.42, 3.884, 10.015], [1.842, 5.013, 10.66], [6.418, 3.913, 6.915], [10.377, 4.962, 6.382], [2.784, 7.264, 5.49], [4.788, 7.417, 10.609], [9.807, 8.409, 11.69], [5.996, 3.77, 10.309], [0.292, 9.588, 13.8], [0.256, 6.779, 8.712], [8.745, 0.832, 10.448], [7.439, 7.332, 10.849], [2.973, 2.084, 6.794], [9.498, 7.642, 9.248], [0.846, 8.879, 5.148], [1.491, 4.963, 12.234], [8.918, 4.305, 6.137], [9.616, 9.685, 12.724], [2.655, 0.294, 24.651], [9.275, 7.292, 23.188], [5.141, 2.043, 22.888], [7.452, 5.561, 20.56], [5.139, 5.542, 22.895], [4.445, 7.227, 17.292], [9.291, 2.068, 19.184], [6.47, 1.788, 18.775], [3.452, 4.936, 18.818], [0.868, 5.884, 19.612], [-0.11, 9.041, 22.895], [0.43, 3.75, 17.529], [-0.113, 5.543, 22.901], [-0.529, 7.274, 19.113], [5.489, 3.693, 16.936], [1.362, 2.043, 24.28], [5.184, 0.336, 19.435], [7.903, 3.791, 24.656], [7.864, 2.048, 22.692], [8.795, 5.482, 18.995], [9.048, 0.236, 21.035], [2.617, 2.05, 22.696], [6.517, 0.328, 20.914], [9.274, 3.792, 23.185], [2.684, 2.094, 20.61], [0.869, 8.698, 19.582], [-0.278, 3.974, 19.304], [7.754, 2.05, 20.542], [5.14, 9.042, 22.892], [8.894, 9.1, 18.93], [8.976, 3.829, 21.081], [2.615, 9.04, 22.699], [2.653, 3.792, 24.654], [7.861, 5.541, 22.699], [1.361, 5.541, 24.284], [2.497, 9.216, 20.538], [3.727, 9.338, 19.036], [7.614, 9.044, 20.586], [1.361, 9.041, 24.283], [-0.239, 0.161, 19.217], [7.904, 0.295, 24.646], [7.902, 7.292, 24.658], [6.61, 9.041, 24.28], [8.986, 7.314, 20.997], [9.278, 0.293, 23.179], [5.462, 3.791, 24.706], [2.612, 5.541, 22.698], [6.612, 2.043, 24.276], [2.652, 7.291, 24.653], [4.028, 0.293, 23.181], [5.464, 0.294, 24.706], [0.212, 3.791, 24.712], [2.569, 5.32, 20.515], [6.61, 5.541, 24.283], [3.839, 1.98, 18.955], [5.175, 3.773, 18.838], [0.215, 0.293, 24.706], [0.212, 7.294, 24.715], [5.462, 7.293, 24.708], [3.853, 0.338, 21.09], [6.443, 7.385, 20.802], [0.213, 0.463, 17.383], [4.024, 3.792, 23.18], [7.864, 9.038, 22.698], [3.852, 3.769, 21.094], [3.455, 7.257, 20.717], [-0.11, 2.044, 22.892], [4.025, 7.29, 23.182], [1.417, 0.554, 20.308], [5.014, 7.511, 19.054], [6.53, 3.699, 20.49], [1.332, 3.54, 20.446], [8.162, 4.31, 11.41], [3.359, 0.182, 11.696], [2.139, 6.185, 16.793], [5.321, 1.892, 12.681], [1.95, 2.156, 16.065], [2.283, 8.277, 12.267], [6.911, 8.136, 15.283], [6.253, 9.165, 18.934], [9.238, 5.098, 15.611], [-0.276, 7.138, 17.177], [6.019, 5.672, 19.05], [5.413, 5.919, 15.135], [9.309, 9.171, 16.003], [2.844, 6.236, 14.104], [7.14, 1.991, 16.062], [7.136, 3.814, 13.892]]}, "run_times": ["melt and quench of 2 cells with the learned potential PET-MAD, 64 runs (160 atoms): 1,939 to 7,159 s each on 4 vCPUs (AMD EPYC, Intel Xeon).", "r²SCAN relaxation, 127 runs (160 atoms): 325 to 2,593 s each on 16 vCPUs (AMD EPYC, Intel Xeon).", "HSE06 single point, 4 runs (160 atoms): 514 to 801 s each on 16 vCPUs (AMD EPYC, Intel Xeon)."]}